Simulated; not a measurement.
{"material": "amorphous Mg₅₀Zr₅₀ oxide", "nominal_atomic_percent": {"Mg": 20.0, "O": 60.0, "Zr": 20.0}, "how_its_cells_were_made": "The learned potential PET-MAD-S 1.6 cooled 6 melts of about 100 atoms (starting temperature 3500 to 3900 K) at 79 to 710 K/ps, with its pressure corrected to DFT's, to 45% of their starting temperature, and then to 300 K in a few ps. VASP, in r²SCAN+rVV10 without spin, then relaxed each glass's atoms and volume at 0 K. Springs kept the hot anions from pairing. So fast a quench leaves more disorder than a real glass has, and the composition may really crystallise or unmix.", "cell": "Number 2 of 6. One cell's values scatter about the glass's.", "atoms_in_the_cell": {"Mg": 20, "O": 60, "Zr": 20}, "structure": {"method": "A learned potential's quench, last relaxed in r²SCAN+rVV10 by our DFT code.", "cubic_cell_side_angstrom": 10.612, "positions_angstrom": {"Mg": [[7.9, 7.42, 9.74], [8.8, 5.11, 0.3], [5.05, 0.86, 5.2], [1.07, 4.78, 2.88], [5.27, 3.95, 5.38], [1.32, 5.82, 0.04], [1.23, 10.55, 3.72], [6.11, 5.82, 7.67], [7.89, 4.31, 2.77], [9.78, 2.87, 3.87], [4.84, 7.21, 5.4], [1.82, 8.79, 6.49], [7.23, 0.47, 7.2], [8.1, 8.21, 6.69], [6.01, 2.42, 2.2], [7.55, 5.86, 5.13], [10.1, 8.23, 4.3], [5.02, 8.88, 7.75], [8.16, 3.26, 6.26], [2.99, 2.31, 2.81]], "O": [[8.59, 9.21, 3.24], [9.83, 4.0, 2.05], [10.47, 0.87, 2.41], [0.52, 8.9, 2.69], [7.9, 2.08, 3.07], [2.25, 5.93, 1.75], [10.12, 6.47, 10.2], [1.62, 4.54, 6.99], [1.56, 4.17, 9.68], [7.12, 3.5, 0.69], [9.6, 1.47, 5.16], [4.27, 5.44, 6.34], [6.61, 0.66, 9.04], [5.97, 4.21, 3.43], [5.78, 0.75, 1.1], [8.65, 0.74, 0.34], [4.19, 2.49, 6.28], [1.61, 3.14, 1.67], [6.35, 6.94, 4.06], [3.25, 3.99, 3.95], [4.31, 3.53, 1.24], [6.79, 4.62, 6.36], [4.63, 1.49, 3.37], [6.43, 3.15, 8.66], [9.09, 7.03, 5.52], [6.07, 10.1, 3.93], [8.97, 8.32, 8.4], [9.63, 4.35, 7.21], [6.29, 7.59, 6.8], [8.99, 1.67, 7.94], [0.5, 9.65, 5.35], [5.62, 8.77, 1.45], [0.81, 6.62, 4.08], [5.13, 6.11, 1.01], [8.0, 6.16, 1.88], [3.5, 7.93, 6.76], [0.44, 9.31, 10.57], [4.6, 6.16, 8.99], [1.01, 9.77, 8.04], [4.11, 3.61, 9.2], [9.54, 3.42, 10.0], [0.99, 1.61, 10.08], [3.0, 8.71, 1.12], [7.23, 5.62, 9.54], [5.2, 0.08, 7.01], [0.67, 3.94, 4.6], [8.43, 10.03, 6.17], [1.05, 1.94, 7.04], [6.88, 1.7, 5.68], [3.01, 9.51, 3.7], [2.24, 7.08, 9.5], [3.77, 9.31, 9.31], [0.91, 7.04, 7.11], [3.37, 1.22, 9.24], [2.01, 1.54, 4.36], [3.78, 6.84, 3.75], [2.95, 0.8, 1.24], [6.12, 8.43, 9.53], [8.81, 4.46, 4.6], [8.2, 8.69, 0.68]], "Zr": [[7.87, 0.5, 4.27], [2.21, 7.72, 2.85], [10.31, 0.37, 6.72], [2.28, 10.28, 10.2], [2.82, 2.76, 10.53], [4.46, 10.28, 2.45], [2.92, 6.11, 7.64], [0.28, 3.31, 8.33], [9.78, 9.76, 1.44], [0.23, 7.95, 8.92], [10.53, 5.51, 5.74], [10.47, 2.34, 1.02], [7.89, 2.25, 9.69], [4.29, 7.69, 10.43], [6.75, 10.05, 0.04], [5.61, 4.57, 10.26], [4.36, 5.2, 2.73], [2.25, 3.03, 5.58], [4.86, 1.86, 8.12], [7.15, 7.8, 2.52]]}}, "density": {"method": "The volume that VASP's r²SCAN+rVV10 gave after the learned potential's quench.", "known_error": "It was 4% from the measured density (root mean square) in 45 oxide glasses and dense films.", "g_per_cm3": 4.54}, "thermal_conductivity": {"method": "Calculated by the harmonic theory of Allen and Feldman, in r²SCAN+rVV10 without spin, by our plane-wave PAW DFT code. That relaxed the cell's atoms again at its volume, to 0.003 eV/Å, and found its force constants by perturbation theory, at 500 eV and Γ. They were interpolated to 4×4×4 wavevectors, with the long-ranged forces of the Born charges. A mode's diffusivity sums its couplings to the others by the heat flux, and we gave that sum's delta function a Gaussian's standard deviation of 1.2 meV, which is four spacings of the lower half of the modes. The modes have Bose–Einstein statistics, and the structure is frozen at every temperature. Anharmonicity, the long free paths of sound waves, any electrons' heat and a film's interfaces are left out.", "known_error": "It usually reads low, and it failed its check on films. For about 55 bulk oxide glasses at room temperature, it gave a median 0.8 of the measured value, and 0.65 to 1.1 for eight in ten. About a quarter of those were measured as diffusivities, which we multiplied by our own heat capacities. For 19 oxide and nitride films the median was 0.8 too, but that range was 0.5 to 1.6, and it predicted the changes between one laboratory's films no better than assuming none. In–Zn and In–Ga–Zn oxides read 0.45 to 0.75, and no oxide of Hf or Zr could be checked. Other temperatures are nearly unchecked, and the cold values can be much lower still, as Si₃N₄'s was at 100 K.", "at_300_k_w_per_m_k": 1.15, "along_x_y_and_z_at_300_k_w_per_m_k": [1.16, 1.16, 1.11], "by_temperature_w_per_m_k": {"100 K": 0.533, "150 K": 0.773, "200 K": 0.945, "250 K": 1.06, "300 K": 1.15, "400 K": 1.24, "500 K": 1.3, "600 K": 1.33}}, "dielectric_response": {"method": "Perturbation theory in r²SCAN+rVV10 by our DFT code, on a shifted 2×2×2 mesh, with the ions' part from the harmonic modes at Γ. One soft mode can dominate that part in a cell.", "known_error": "These weren't themselves checked against measurements. In 356 oxide cells both constants were a median 2% above those of a method in VASP, whose static constant erred by about 25% against measured oxides. That one was 1.6 to 1.8 times too high for five of nine films with much La or Zr, and only 0.4 to 0.6 of the four highest measured constants, those of Nb₂O₅, SrTa₂O₆, LaLuO₃ and a bismuth borate.", "electronic_dielectric_constant": 3.92, "static_dielectric_constant": 21.8, "mean_born_charges_e": {"Mg": 2.11, "O": -2.32, "Zr": 4.84}}, "notes_on_the_results": {"remarks": ["2 of the 6 melts showed Bragg peaks at first, and ended amorphous only when cooled again, faster."]}, "run_times": ["r²SCAN+rVV10 relaxation, perturbation theory with a field and Allen–Feldman sums in our DFT code (100 atoms): 523 s on 16 vCPUs (AMD EPYC)."]}